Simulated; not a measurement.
{"material": "amorphous SiO₂/largely crystalline HfO₂ with an oxide layer of 50% Ga and 50% Tc", "family": "dipole layers between amorphous silica and largely crystalline hafnia", "design": {"dopant": "Ga", "codopant": "Tc", "share": 50}, "added_cations_1e14_per_cm2": {"Ga": 3.63, "Tc": 3.63}, "method": "Learned potentials made this structure. NEP89 quenched the two films, and PET-MAD relaxed them, and then, with every mass set to 25 u, melted the middle of the stack at 5000 K, held it at 3200 K for 4.5 ps, cooled it to 1400 K in 9 ps and then to 100 K, and relaxed it. r²SCAN at 500 eV (PAW, Γ point, dipole correction) then relaxed it for up to 12 steps, towards 0.12 eV/Å. Atoms tagged 0 stayed where the potentials put them, and those tagged 2 moved as one body. The undoped stacks' and crystalline oxides' values were calculated beforehand in the DFT code, with the same PAW files. A threshold shift is the vacuum step of a blank, which is the same stack with a layer of HfO₂, less this stack's. In trials with Tc alone, no chain of bonds joined the silica to the hafnia in 8 of 11 cells. The shift of such a cell is that of two separate faces with the oxide between them, and not of a bonded gate stack.", "check_against_measurements": "This method missed its check: for six elements, differences between mean shifts were 0.32 V off, where 0.25 was allowed and predicting no change gives 0.44. That supports a large change's direction, and not its size. The other quantities are unchecked. No measured shift was compared for Ga. No measured shift was compared for Tc.", "limits": "There is no silicon channel, gate metal or fixed charge, and the layer was put at the interface by hand. The potentials have no explicit long-range electrostatics. PET-MAD's energies favour large dipoles more than r²SCAN's do, so it probably exaggerates differences between layers. The slab's free faces can set its gap. The melt's height is fixed by an assumed volume for each oxide, which the added thickness mostly repeats.", "note": "This is one small glass. Its step scatters from glass to glass by 0.6 to 1.2 V, depending on the layer, so only the mean of many is a prediction. A state's shares are as the DFT code divides it among the atoms, and another division would give other shares.", "zero_of_the_shifts": "The blank only adds HfO₂ to HfO₂, which should shift nothing, yet its vacuum step lies 0.26 ± 0.05 V from that of the stack with no layer, for an unknown cause. So the zero of these shifts is unsure by about that much, and those from the blank were mostly more negative than the measured ones. This layer's mean shift is negative from the blank and positive from the stack with no layer, so the calculation doesn't show which way it moves a threshold.", "threshold_shift_of_all_cells_V": {"mean": -0.066, "standard_error": 0.079, "cells": 108, "mean_from_the_stack_with_no_layer": 0.228}, "r2SCAN": {"vacuum_step_hafnia_less_silica_eV": -1.193, "slab_gap_eV": 0.917, "highest_filled_state_shares": {"Si": 0.0, "O": 0.94, "Hf": 0.06, "Ga": 0.0, "Tc": 0.0}, "lowest_empty_state_shares": {"Si": 0.0, "O": 0.47, "Hf": 0.02, "Ga": 0.02, "Tc": 0.49}, "threshold_shift_V": -0.199, "largest_force_left_eV_per_angstrom": 0.102, "dopants": {"Ga": {"effective_coordination_number": 4.44, "oxygen_bond_angstrom": 1.894, "share_of_its_oxygens_on_Si": 0.06, "share_of_its_oxygens_on_Hf": 0.78}, "Tc": {"effective_coordination_number": 4.1, "oxygen_bond_angstrom": 1.734, "share_of_its_oxygens_on_Si": 0.12, "share_of_its_oxygens_on_Hf": 0.24}}, "Si_O_Si_bridges": 45, "oxygens_on_one_Si": 6, "O_O_bonds": 0}, "structure_from_the_learned_potentials": {"cell_angstrom": [10.5, 10.5, 30.0], "elements": "Si O O O O O O O O O Si Si O Si O O O O O Si O O Si Si Si O O Si O O O O O Si Si Si Si O O O Si O Si O O Si O Si O O O O O O O Si Si O O Si O Si Si O O Si O O O O O Si Hf Hf O Hf Hf O O O Hf O Hf O O O O O O O O O O O Hf Hf O O O O O O O O O O O Hf O O O Hf O Hf Hf O Hf O O Hf O Hf Hf O O Hf O O Hf O O Hf Hf O Hf O O O Hf O Hf O O Hf O O O O Ga O O Ga O O O O Tc Ga O O Tc O Tc O O O O O O Ga Tc O", "tags": "0100100000001111101000011001101000111101010101101010101100100110000111101112121222122222222111221122211212211212121112121222111221112121111212211111111111111111111111111111", "positions_angstrom": [[1.001, 0.464, 6.011], [0.884, 8.872, 9.573], [0.733, 9.462, 5.384], [10.414, 1.648, 5.67], [3.661, 5.288, 18.114], [9.079, 9.995, 8.348], [3.467, 5.588, 7.223], [7.79, 6.24, 5.023], [2.524, 7.428, 5.398], [0.857, 7.606, 7.336], [3.625, 1.691, 6.475], [9.263, 5.832, 5.606], [9.211, 1.903, 12.168], [4.333, 9.333, 11.519], [6.716, 3.227, 11.859], [9.111, 4.41, 11.391], [7.868, 6.723, 11.067], [1.061, 4.887, 7.572], [9.707, 9.805, 12.174], [0.24, 6.236, 7.966], [2.949, 3.075, 6.961], [9.174, 3.035, 7.702], [0.988, 7.881, 5.733], [8.826, 5.622, 10.322], [3.03, 5.072, 10.604], [4.939, 6.402, 5.075], [7.831, 2.153, 5.645], [10.332, 0.766, 11.768], [2.484, 6.565, 10.164], [4.55, 7.909, 7.155], [5.057, 2.13, 9.953], [6.599, 3.22, 7.702], [0.977, 0.293, 7.617], [2.572, 4.368, 7.836], [8.276, 2.985, 11.412], [0.133, 10.209, 8.91], [1.637, 7.918, 10.669], [7.437, 9.081, 10.203], [10.41, 6.859, 5.013], [5.522, 8.211, 11.758], [3.802, 6.824, 6.19], [8.067, 2.382, 9.914], [9.294, 2.764, 6.079], [7.886, 4.899, 9.219], [5.089, 1.95, 5.807], [6.653, 7.745, 10.684], [2.704, 4.068, 9.395], [7.906, 3.385, 8.68], [1.226, 0.932, 12.562], [3.947, 0.714, 7.708], [4.166, 10.208, 12.851], [9.305, 6.053, 7.23], [0.077, 0.77, 10.143], [6.349, 5.993, 7.185], [4.544, 4.613, 11.018], [5.16, 3.066, 11.328], [7.565, 9.588, 8.679], [6.233, 4.165, 5.248], [0.558, 7.53, 11.843], [6.339, 5.727, 5.578], [6.504, 0.295, 8.453], [5.014, 0.739, 9.028], [10.381, 8.549, 12.953], [2.498, 0.951, 5.563], [7.126, 8.416, 7.66], [6.422, 2.822, 6.116], [9.533, 4.225, 5.353], [10.195, 6.198, 9.554], [5.745, 7.135, 9.474], [4.289, 2.481, 12.542], [4.593, 10.092, 10.102], [5.906, 7.376, 7.89], [2.01, 3.193, 20.758], [8.7, 2.95, 20.895], [2.002, 9.521, 19.281], [8.842, 7.098, 24.558], [5.184, 8.395, 20.822], [1.838, 8.352, 22.974], [3.567, 9.604, 21.364], [1.841, 0.377, 23.168], [3.591, 9.764, 23.458], [5.341, 8.352, 22.976], [6.996, 5.153, 19.302], [0.094, 5.948, 24.982], [3.591, 3.141, 24.929], [8.841, 5.625, 23.172], [0.091, 8.388, 24.93], [5.339, 3.101, 22.972], [7.087, 3.14, 24.928], [7.09, 8.39, 24.933], [3.592, 0.701, 24.982], [0.075, 3.971, 21.264], [0.848, 0.809, 17.42], [2.127, 3.68, 16.354], [3.591, 4.513, 23.457], [0.091, 9.762, 23.46], [3.215, 9.198, 15.483], [0.113, 9.577, 21.297], [0.092, 3.139, 24.927], [7.09, 0.7, 24.987], [1.841, 3.102, 22.972], [7.145, 9.209, 21.236], [0.756, 5.411, 14.337], [3.592, 5.95, 24.985], [3.662, 4.384, 21.362], [8.84, 8.352, 22.976], [5.343, 0.376, 23.168], [0.217, 0.101, 19.132], [8.853, 4.2, 19.351], [5.34, 5.627, 23.169], [0.254, 7.673, 19.347], [7.09, 9.763, 23.462], [9.23, 7.769, 13.816], [1.842, 7.097, 24.556], [5.637, 2.836, 17.502], [4.072, 8.157, 17.938], [7.303, 0.312, 19.553], [8.84, 0.376, 23.173], [1.83, 5.216, 19.775], [5.342, 1.848, 24.556], [6.918, 1.727, 20.954], [8.841, 1.848, 24.557], [5.34, 7.098, 24.558], [7.089, 5.951, 24.982], [8.359, 6.627, 19.896], [3.435, 0.408, 19.656], [7.087, 4.278, 21.316], [0.092, 0.7, 24.983], [1.842, 1.849, 24.556], [0.066, 6.811, 21.532], [2.904, 6.963, 13.5], [2.44, 10.411, 13.804], [7.09, 4.514, 23.457], [1.874, 3.167, 18.622], [0.092, 4.513, 23.457], [6.706, 4.518, 17.493], [3.417, 7.206, 20.761], [3.798, 1.934, 20.892], [9.048, 8.26, 20.801], [1.844, 5.627, 23.166], [10.272, 5.709, 19.828], [3.587, 8.391, 24.928], [8.84, 3.102, 22.974], [1.632, 8.14, 20.812], [9.224, 1.372, 19.848], [5.642, 6.578, 19.931], [1.014, 9.047, 13.964], [1.483, 1.321, 20.219], [2.271, 1.793, 16.896], [5.338, 9.981, 19.534], [8.272, 7.061, 16.494], [3.96, 5.618, 19.994], [2.25, 6.618, 16.437], [8.836, 9.52, 19.17], [5.356, 3.764, 19.45], [3.398, 4.419, 14.326], [8.368, 8.317, 15.38], [4.133, 2.616, 14.335], [2.787, 1.476, 15.028], [6.82, 8.832, 14.984], [2.23, 5.43, 13.558], [3.827, 1.526, 17.916], [1.974, 4.781, 17.734], [6.854, 1.419, 18.016], [5.341, 2.713, 15.59], [9.188, 9.598, 16.093], [0.35, 5.397, 17.725], [2.811, 8.764, 11.373], [4.884, 6.93, 15.653], [5.402, 2.886, 21.089], [3.602, 7.735, 16.369], [2.046, 4.724, 11.891]]}, "structure_after_r2SCAN": {"cell_angstrom": [10.5, 10.5, 30.0], "elements": "Si O O O O O O O O O Si Si O Si O O O O O Si O O Si Si Si O O Si O O O O O Si Si Si Si O O O Si O Si O O Si O Si O O O O O O O Si Si O O Si O Si Si O O Si O O O O O Si Hf Hf O Hf Hf O O O Hf O Hf O O O O O O O O O O O Hf Hf O O O O O O O O O O O Hf O O O Hf O Hf Hf O Hf O O Hf O Hf Hf O O Hf O O Hf O O Hf Hf O Hf O O O Hf O Hf O O Hf O O O O Ga O O Ga O O O O Tc Ga O O Tc O Tc O O O O O O Ga Tc O", "tags": "0100100000001111101000011001101000111101010101101010101100100110000111101112121222122222222111221122211212211212121112121222111221112121111212211111111111111111111111111111", "positions_angstrom": [[1.001, 0.464, 6.011], [0.872, 8.878, 9.568], [0.733, 9.462, 5.384], [10.414, 1.648, 5.67], [4.351, 5.44, 17.969], [9.079, 9.995, 8.348], [3.467, 5.588, 7.223], [7.79, 6.24, 5.023], [2.524, 7.428, 5.398], [0.857, 7.606, 7.336], [3.625, 1.691, 6.475], [9.263, 5.832, 5.606], [9.246, 1.936, 12.162], [4.35, 9.339, 11.479], [6.751, 3.273, 11.826], [9.15, 4.426, 11.372], [7.87, 6.722, 11.065], [1.061, 4.887, 7.572], [9.804, 9.874, 12.196], [0.24, 6.236, 7.966], [2.949, 3.075, 6.961], [9.174, 3.035, 7.702], [0.988, 7.881, 5.733], [8.833, 5.634, 10.315], [3.042, 5.074, 10.585], [4.939, 6.402, 5.075], [7.831, 2.153, 5.645], [10.397, 0.834, 11.759], [2.466, 6.556, 10.154], [4.55, 7.909, 7.155], [5.082, 2.149, 9.913], [6.599, 3.22, 7.702], [0.977, 0.293, 7.617], [2.572, 4.368, 7.836], [8.311, 3.008, 11.401], [0.132, 10.219, 8.911], [1.645, 7.93, 10.655], [7.445, 9.077, 10.201], [10.41, 6.859, 5.013], [5.526, 8.218, 11.75], [3.802, 6.824, 6.19], [8.087, 2.386, 9.912], [9.294, 2.764, 6.079], [7.893, 4.9, 9.218], [5.089, 1.95, 5.807], [6.659, 7.745, 10.685], [2.691, 4.058, 9.396], [7.906, 3.385, 8.68], [1.292, 1.068, 12.541], [3.947, 0.714, 7.708], [4.195, 10.256, 12.781], [9.305, 6.053, 7.23], [0.111, 0.797, 10.131], [6.349, 5.993, 7.185], [4.563, 4.625, 10.977], [5.206, 3.09, 11.274], [7.565, 9.588, 8.679], [6.233, 4.165, 5.248], [0.592, 7.577, 11.864], [6.339, 5.727, 5.578], [6.504, 0.295, 8.453], [5.021, 0.747, 9.012], [10.51, 8.641, 12.976], [2.498, 0.951, 5.563], [7.126, 8.416, 7.66], [6.422, 2.822, 6.116], [9.533, 4.225, 5.353], [10.196, 6.219, 9.551], [5.752, 7.133, 9.473], [4.381, 2.474, 12.506], [4.615, 10.097, 10.073], [5.906, 7.376, 7.89], [2.709, 3.254, 20.645], [9.399, 3.043, 20.767], [2.722, 9.61, 19.14], [9.553, 7.194, 24.431], [5.899, 8.483, 20.707], [2.55, 8.449, 22.847], [4.268, 9.671, 21.238], [2.553, 0.474, 23.041], [4.302, 9.861, 23.33], [6.052, 8.449, 22.849], [7.72, 5.255, 19.139], [0.805, 6.045, 24.854], [4.302, 3.238, 24.802], [9.552, 5.722, 23.045], [0.802, 8.484, 24.803], [6.051, 3.198, 22.845], [7.798, 3.237, 24.801], [7.802, 8.487, 24.806], [4.304, 0.798, 24.855], [0.78, 4.069, 21.129], [1.418, 0.9, 17.333], [2.735, 3.831, 16.312], [4.303, 4.61, 23.33], [0.802, 9.859, 23.333], [3.442, 9.319, 15.366], [0.817, 9.679, 21.173], [0.803, 3.236, 24.8], [7.801, 0.797, 24.86], [2.553, 3.199, 22.845], [7.844, 9.323, 21.112], [1.002, 5.29, 14.47], [4.303, 6.047, 24.858], [4.361, 4.49, 21.22], [9.552, 8.449, 22.849], [6.054, 0.473, 23.041], [0.886, 0.148, 19.041], [9.557, 4.292, 19.223], [6.051, 5.724, 23.042], [0.941, 7.806, 19.247], [7.802, 9.86, 23.335], [9.358, 7.909, 13.902], [2.554, 7.194, 24.429], [6.281, 2.944, 17.361], [4.895, 8.207, 17.465], [7.978, 0.414, 19.409], [9.551, 0.473, 23.046], [2.525, 5.281, 19.591], [6.053, 1.945, 24.429], [7.591, 1.84, 20.788], [9.552, 1.945, 24.43], [6.052, 7.195, 24.431], [7.801, 6.048, 24.855], [9.067, 6.72, 19.783], [4.146, 0.488, 19.537], [7.773, 4.373, 21.158], [0.803, 0.797, 24.856], [2.554, 1.946, 24.428], [0.801, 6.901, 21.407], [2.916, 7.006, 13.424], [2.547, 10.602, 13.781], [7.801, 4.61, 23.33], [2.549, 3.268, 18.496], [0.803, 4.61, 23.33], [7.43, 4.559, 17.341], [4.124, 7.285, 20.544], [4.511, 2.034, 20.754], [9.743, 8.363, 20.687], [2.555, 5.724, 23.038], [10.953, 5.821, 19.719], [4.298, 8.488, 24.8], [9.552, 3.199, 22.846], [2.359, 8.254, 20.7], [9.901, 1.451, 19.742], [6.381, 6.692, 19.786], [1.181, 9.171, 13.924], [2.192, 1.404, 20.095], [2.847, 1.908, 16.917], [6.025, 10.026, 19.385], [8.214, 7.438, 16.572], [4.742, 5.689, 19.846], [2.898, 6.622, 16.248], [9.506, 9.608, 19.051], [6.013, 3.904, 19.296], [3.729, 4.52, 14.171], [8.533, 8.62, 15.414], [4.488, 2.688, 14.291], [3.135, 1.601, 15.016], [7.104, 9.398, 14.992], [2.394, 5.424, 13.564], [4.469, 1.596, 17.809], [2.652, 4.958, 17.636], [7.477, 1.499, 17.868], [5.745, 2.894, 15.487], [9.566, 9.767, 16.072], [1.022, 5.574, 17.628], [2.842, 8.768, 11.312], [5.295, 7.231, 14.949], [6.098, 3.012, 20.957], [4.146, 7.856, 16.0], [2.095, 4.728, 11.912]]}, "run_times": ["melt and quench of 2 cells with the learned potential PET-MAD, 64 runs (172 atoms): 3,094 to 6,171 s each on 4 vCPUs (AMD EPYC, Intel Xeon).", "r²SCAN relaxation, 128 runs (172 atoms): 133 to 1,219 s each on 16 vCPUs (AMD EPYC, Intel Xeon).", "HSE06 single point, 4 runs (172 atoms): 680 to 1,584 s each on 16 vCPUs (AMD EPYC, Intel Xeon)."]}